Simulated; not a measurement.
{"formula": "La3Y2Au3", "space_group": "Immm", "property": "electric field gradients and quadrupole couplings", "method": {"name": "r²SCAN", "program": "dft", "known_error": "These runs use's own PAW data, which differ from the ground state's."}, "notes": ["The gradients are for atoms at rest. Vzz is the tensor's principal value of largest size. A coupling is the size of eQVzz/h, for the isotope's tabulated quadrupole moment Q (Stone, IAEA, INDC(NDS)-0833, 2021). A site's number counts its element's sites in the structure's order.", "Spin–orbit coupling is left out, which can move the gradients at and beside Au. In our tests it moved some heavy elements' by next to nothing, and Bi's in Bi₂Se₃ by over half."], "caution": "Some of these results are doubtful; see the notes after them.", "values": {"sites": {"La1": {"Vzz_1e21_V_per_m2": -1.96, "asymmetry": 0.25, "isotope": "139La", "quadrupole_coupling_size_MHz": 9.77, "highest_NQR_line_MHz": 2.08}, "La2": {"Vzz_1e21_V_per_m2": -3.25, "asymmetry": 0.65, "isotope": "139La", "quadrupole_coupling_size_MHz": 16.2, "highest_NQR_line_MHz": 3.31}, "Y": {"Vzz_1e21_V_per_m2": 8.23, "asymmetry": 0.2}, "Au1": {"Vzz_1e21_V_per_m2": 6.63, "asymmetry": 0.06, "Vzz_axis": "along c", "isotope": "197Au", "quadrupole_coupling_size_MHz": 87.6, "highest_NQR_line_MHz": 43.8}, "Au2": {"Vzz_1e21_V_per_m2": 8.16, "asymmetry": 0.92, "Vzz_axis": "along a", "isotope": "197Au", "quadrupole_coupling_size_MHz": 108, "highest_NQR_line_MHz": 61.1}}}, "structure": {"cell": {"a": 3.76, "b": 5.402, "c": 22.314}, "sites": [["La", "2a", 0, 0, 0], ["La", "4j", 0.5, 0, 0.3834], ["Y", "4i", 0, 0, 0.2278], ["Au", "2c", 0.5, 0.5, 0], ["Au", "4j", 0.5, 0, 0.1252]], "relaxed_in": "r²SCAN", "starting_structure": "a calculated one from the Alexandria database"}, "ground_state": {"method": "r²SCAN", "program": "dft", "energy_above_hull_meV_per_atom": 92, "magnetic_order": "none"}, "notes_on_the_results": {"notes": ["By Löwdin's projections in the DFT code, Au1's d orbitals hold 9.60 electrons, and dxy + dx²−y² − (dxz + dyz)/2 − dz² is +0.01, with z along the axis of Vzz; Au2's d orbitals hold 9.58 electrons, and dxy + dx²−y² − (dxz + dyz)/2 − dz² is 0.00, with z along the axis of Vzz. These counts move charge from anions to cations, so they compare only between sites with like neighbours, and to about 0.03 electron. A positive imbalance makes Vzz more positive, but uneven p orbitals, which aren't counted, often outweigh it.", "The gradient at Au1 and Au2 is less sure than the known error says. Those of linear gold(I) were 11 to 38% too small, and those of square-planar gold(III) up to 1.9 mm/s off, most of all where the measured one is near zero.", "At La1, La2 and Y, a coarser mesh of k-points may change the gradient by up to a quarter, or by 0.04 × 10²¹ V/m² where it is small.", "Where the asymmetry is near 1, Vzz's sign and axis say little."]}, "run_times": {"this_property": ["r²SCAN single point with electric field gradients (8 atoms, 1,875 k-points): 92 s on 4 vCPUs (Intel Xeon).", "r²SCAN single point with electric field gradients on a coarser k-mesh as a check (8 atoms, 768 k-points): 1.8 min on 4 vCPUs (Intel Xeon).", "r²SCAN single point (8 atoms, 405 k-points): 39 s on 4 vCPUs (AMD EPYC).", "Together these used 16 vCPU-minutes."]}}